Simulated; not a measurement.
{"reaction": "Sb(NEtMe)3 → SbH(NEtMe)2 + MeN=CHMe", "what": "β-Hydride elimination from NEtMe in tris(ethylmethylamido)antimony, in the gas", "ligands": {"NEtMe": "ethylmethylamido"}, "about": "Each species is calculated as one uncharged molecule in vacuum, in its lowest form found, whatever its form in a real solid, liquid or vapour. Molecules are chosen to fill series, and some have never been made.", "series": ["β-Hydride elimination from NEtMe in M(NEtMe)3, in the gas", "β-Hydride elimination from X in SbX3, in the gas"], "method": {"program": "The DFT code, in Gaussian basis sets, with all electrons and scalar relativity (X2C).", "structures": "Shapes, conformers and spins were searched with the learned potential OrbMol-v2. The lowest few of each spin were then relaxed in PBE0-D3(BJ), which also gave the harmonic vibrations. That used x2c-TZVPPall on C and H, and the energies' basis on other atoms.", "energies": "Single points on those structures, each with a search for lower electronic states, in x2c-TZVPPall (quadruple zeta from K on) with added diffuse functions, and with no counterpoise correction. Open shells are unrestricted, and so is a singlet where that lowers it. Each species has the spin that is lowest in ωB97M-V, which is the main method. ωB97M(2) is a double hybrid.", "CCSD(T)": "On restricted Hartree–Fock orbitals, in x2c-TZVPPall, plus MP2's change on going to x2c-QZVPPall with added diffuse functions. Hf to Hg instead have cc-pwCVTZ-PP and cc-pwCVQZ-PP, with core potentials. The valence is correlated, with any shells just under it, and the rest is frozen. It isn't extrapolated to a complete basis.", "thermal_terms": "An ideal gas at 1 bar, of rigid rotors with PBE0-D3(BJ)'s unscaled harmonic vibrations. The entropy of modes under about 100 cm⁻¹ is damped by Grimme's formula. Only one conformer counts, so entropies and free energies of floppy molecules are rough. All the methods share these terms, and the spin–orbit shift.", "charges_and_bond_orders": "Intrinsic charges and spin populations come from the DFT code's own form of intrinsic atomic orbitals, and bond orders are Wiberg–Mayer indices in similar orbitals.", "spin_orbit_coupling": "Its shift is that of self-consistent two-component PBE0, in a triple-zeta basis with spin–orbit core potentials on heavy atoms. A light degenerate radical has its first-order lowering instead, and a free F, Cl or Br atom has its hydride's shift plus that lowering (an atom's from the DFT code's built-in PBE atom)."}, "check_against_measurements": "This kind of step is unchecked, as the check had no such case. On 16 measured enthalpies of reductive elimination (of H2, CH4, SiH4 or a halogen, mostly from groups 13 and 14), ωB97M-V is off by a mean of 11 kJ/mol (3.7%), and passes the marks that were set beforehand.", "check_of_the_search": "Of 139 random reactions that were searched again, with 2.5 times the effort and other random starts, 0 of 263 species and 2 of 32 saddles came out over 4 kJ/mol lower. The largest fall in a barrier was 41 kJ/mol (13%). The reaction enthalpies moved by a mean of 0.1 kJ/mol (0.04%). That leaves out 1 whose repeat hadn't ended.", "products_less_reactants": {"enthalpy_at_298_K_kJ_per_mol": {"ωB97M-V": 88.9, "PBE0-D3(BJ)": 94.3, "r²SCAN-D4": 88.7, "ωB97M(2)": 91.1, "CCSD(T)": 88.6}, "agreement": "The 5 values agree on its sign. They span 6 kJ/mol, or 6% of ωB97M-V's.", "its_parts_kJ_per_mol": {"ωB97M-V electronic energy": 106.9, "spin–orbit shift": -0.2, "PBE0-D3(BJ) zero-point energy": -18.3, "heating to 298 K": 0.6}, "PBE0-D3(BJ)_entropy_at_298_K_J_per_mol_K": 189, "ωB97M-V_Gibbs_energy_at_1_bar_kJ_per_mol": {"298 K": 33, "500 K": -7, "700 K": -47}, "D3(BJ)_dispersion's_part_of_PBE0's_value_kJ_per_mol": 25.7}, "barrier": {"path": "One step, in the reactant's spin, in which a hydrogen moves from the ligand's β carbon to the centre, through a four-membered ring. No other mechanism was searched, and one may be faster.", "search": "It's the lowest found in 48 tries with the learned potential OrbMol-v2, refined in PBE0-D3(BJ). Only the potential's own saddle, which lies close by, was followed downhill to both sides.", "check_against_measurements": "This reaction counts as unchecked, as the check had too few cases like it. A check on 9 measured activation energies (of β-hydride elimination from alkyls of B, Al and Ga, and of the decay of SiH4, Si2H6 and GeH4) missed its marks, as only 5 gave a saddle in PBE0. With ωB97M-V added for such saddles, 9 of the same cases give one, and ωB97M-V is off by a mean of 10 kJ/mol (6.3%), and most on Si2H6, whose saddle lies under its products. Its changes between like molecules are 83% off, and too few are clear for a verdict.", "from_the_separate_reactants_to_the_saddle_without_tunnelling": {"enthalpy_at_298_K_kJ_per_mol": {"ωB97M-V": 245.1, "PBE0-D3(BJ)": 235.1, "r²SCAN-D4": 217.2, "ωB97M(2)": 246.5, "CCSD(T)": 242.4}, "agreement": "The 5 values agree on its sign. They span 29 kJ/mol, or 12% of ωB97M-V's.", "its_parts_kJ_per_mol": {"ωB97M-V electronic energy": 265.1, "spin–orbit shift": 0.0, "PBE0-D3(BJ) zero-point energy": -19.4, "heating to 298 K": -0.5}, "PBE0-D3(BJ)_entropy_at_298_K_J_per_mol_K": -2, "ωB97M-V_Gibbs_energy_at_1_bar_kJ_per_mol": {"298 K": 246, "500 K": 246, "700 K": 245}, "D3(BJ)_dispersion's_part_of_PBE0's_value_kJ_per_mol": 0.7}, "saddle_in_PBE0-D3(BJ)": {"imaginary_wavenumber_cm⁻¹": 474, "breaking": [{"bond": "C–H", "length_Å": 2.037, "order": 0.15}, {"bond": "Sb–N", "length_Å": 2.29, "order": 0.44}], "forming": [{"bond": "Sb–H", "length_Å": 2.009, "order": 0.5}], "moving_hydrogen's_intrinsic_charge_e": -0.34, "centre's_intrinsic_charge_e": 1.03, "atoms_Å": "Sb 0.000 0.000 0.000; C -2.897 2.164 -2.043; C -1.933 1.079 -1.743; N -2.110 0.125 -0.881; C -3.207 0.187 0.053; H -2.397 2.979 -2.563; H -3.369 2.546 -1.139; H -3.688 1.778 -2.697; H -1.110 0.951 -2.440; H -0.326 1.837 -0.745; H -3.196 -0.718 0.657; H -4.166 0.267 -0.466; H -3.110 1.042 0.736; C 1.651 2.374 2.985; C 0.711 2.228 1.799; N 0.025 0.956 1.775; C -1.002 0.823 2.774; H 2.400 1.580 2.978; H 1.115 2.324 3.935; H 2.166 3.336 2.946; H 1.279 2.340 0.871; H -0.020 3.053 1.800; H -1.686 1.686 2.761; H -1.582 -0.081 2.595; H -0.579 0.757 3.784; C -0.899 -2.949 3.121; C -0.067 -2.214 2.079; N -0.859 -1.663 0.993; C -1.303 -2.697 0.086; H -1.647 -2.282 3.554; H -0.262 -3.319 3.928; H -1.420 -3.807 2.693; H 0.706 -2.905 1.696; H 0.470 -1.400 2.571; H -1.969 -3.410 0.586; H -0.475 -3.285 -0.344; H -1.862 -2.260 -0.744"}}, "rates": {"method": "Transition-state theory for this one path, with no tunnelling or recrossing. It's capped where the step or its reverse would outrun the collisions of hard spheres 5 Å across. It's the forward rate alone, in the high-pressure limit, so a small molecule at a reactor's pressure can be far slower, and a surface far faster. The rates aren't checked against measurements, and an error of 10 kJ/mol changes one 8-fold at 300 °C. The methods share their entropies, whose error can be tenfold too, and isn't in the spread.", "200 °C": {"log10_of_the_rate_per_s": {"ωB97M-V": -14.1, "PBE0-D3(BJ)": -13.0, "r²SCAN-D4": -11.0, "ωB97M(2)": -14.3, "CCSD(T)": -13.8}, "spread_across_methods_in_powers_of_ten": 3.2, "in_ωB97M-V": {"set_by": "the saddle", "ΔH_kJ_per_mol": 245, "log10_of_the_prefactor_of_exp(−ΔH/RT)_per_s": 13.0}}, "300 °C": {"log10_of_the_rate_per_s": {"ωB97M-V": -9.3, "PBE0-D3(BJ)": -8.4, "r²SCAN-D4": -6.8, "ωB97M(2)": -9.4, "CCSD(T)": -9.0}, "spread_across_methods_in_powers_of_ten": 2.7, "in_ωB97M-V": {"set_by": "the saddle", "ΔH_kJ_per_mol": 246, "log10_of_the_prefactor_of_exp(−ΔH/RT)_per_s": 13.1}}, "400 °C": {"log10_of_the_rate_per_s": {"ωB97M-V": -5.9, "PBE0-D3(BJ)": -5.1, "r²SCAN-D4": -3.7, "ωB97M(2)": -6.0, "CCSD(T)": -5.7}, "spread_across_methods_in_powers_of_ten": 2.3, "in_ωB97M-V": {"set_by": "the saddle", "ΔH_kJ_per_mol": 246, "log10_of_the_prefactor_of_exp(−ΔH/RT)_per_s": 13.2}}}, "species": [{"species": "Sb(NEtMe)3", "name": "tris(ethylmethylamido)antimony", "formula": "C9H24N3Sb", "spin": "singlet", "starts_relaxed": {"by the learned potential": 68, "by DFT, until clearly higher": 2}, "in_PBE0-D3(BJ)": {"bonds_to_the_centre": [{"ligand": "NEtMe", "count": 2, "distances_Å": {"Sb–N": 2.021}, "bond_order": 0.84, "relaxed_force_constant_N_per_m": 264, "ligand's_intrinsic_charge_e": -0.36}, {"ligand": "NEtMe", "count": 1, "distances_Å": {"Sb–N": 2.042}, "bond_order": 0.79, "relaxed_force_constant_N_per_m": 249, "ligand's_intrinsic_charge_e": -0.37}], "angles_degrees": {"N–Sb–N": [91, 93, 107]}, "centre's_charge_e": {"intrinsic": 1.1, "Bader": 1.61}, "dipole_moment_D": 0.26, "highest_filled_level_eV": -5.73, "orbital_gap_eV": 5.43, "zero_point_energy_kJ_per_mol": 868.6, "entropy_at_298_K_J_per_mol_K": 590, "strongest_harmonic_infrared_bands_[cm⁻¹,km/mol]": [[896, 113], [1015, 236], [2939, 116], [2957, 132], [2978, 211]], "atoms_Å": "Sb 0.000 0.000 0.000; C -2.350 2.516 -1.592; C -2.017 1.064 -1.909; N -1.862 0.204 -0.759; C -3.071 -0.069 -0.028; H -2.455 3.099 -2.511; H -1.561 2.969 -0.988; H -3.287 2.602 -1.039; H -2.799 0.647 -2.560; H -1.090 1.033 -2.492; H -2.861 -0.765 0.784; H -3.816 -0.536 -0.687; H -3.535 0.825 0.408; C -1.911 2.292 2.656; C -0.979 1.089 2.692; N 0.058 1.097 1.690; C 1.037 2.145 1.816; H -2.387 2.380 1.678; H -1.377 3.223 2.855; H -2.693 2.193 3.411; H -1.561 0.172 2.568; H -0.515 1.025 3.689; H 1.527 2.108 2.799; H 1.817 2.029 1.059; H 0.620 3.154 1.696; C -0.469 -2.801 3.215; C 0.299 -2.102 2.105; N -0.553 -1.687 1.008; C -1.005 -2.787 0.185; H -1.253 -2.150 3.606; H 0.202 -3.064 4.036; H -0.937 -3.723 2.866; H 1.105 -2.768 1.753; H 0.781 -1.212 2.519; H -1.695 -3.434 0.737; H -0.179 -3.420 -0.175; H -1.546 -2.407 -0.683"}}, {"species": "SbH(NEtMe)2", "name": "bis(ethylmethylamido)hydridoantimony", "formula": "C6H17N2Sb", "spin": "singlet", "starts_relaxed": {"by the learned potential": 32, "by DFT, until clearly higher": 3}, "in_PBE0-D3(BJ)": {"bonds_to_the_centre": [{"ligand": "H", "count": 1, "distances_Å": {"Sb–H": 1.715}, "bond_order": 0.93, "relaxed_force_constant_N_per_m": 219, "ligand's_intrinsic_charge_e": -0.14}, {"ligand": "NEtMe", "count": 2, "distances_Å": {"Sb–N": 2.031}, "bond_order": 0.84, "relaxed_force_constant_N_per_m": 252, "ligand's_intrinsic_charge_e": -0.36}], "angles_degrees": {"H–Sb–N": [91], "N–Sb–N": [107]}, "centre's_charge_e": {"intrinsic": 0.85, "Bader": 1.43}, "dipole_moment_D": 0.84, "highest_filled_level_eV": -5.77, "orbital_gap_eV": 5.32, "zero_point_energy_kJ_per_mol": 597.4, "entropy_at_298_K_J_per_mol_K": 485, "strongest_harmonic_infrared_bands_[cm⁻¹,km/mol]": [[1018, 87], [1241, 87], [1935, 177], [2981, 95], [2993, 92]], "atoms_Å": "Sb 0.000 0.000 0.000; H -1.314 0.923 -0.602; C 3.157 2.675 0.884; C 2.617 1.410 0.237; N 1.273 1.556 -0.283; C 1.191 2.372 -1.470; H 4.154 2.499 1.292; H 2.501 2.997 1.695; H 3.237 3.494 0.167; H 3.313 1.087 -0.556; H 2.615 0.610 0.985; H 1.790 1.971 -2.303; H 0.156 2.444 -1.808; H 1.540 3.392 -1.277; C 2.372 -1.879 -2.189; C 0.950 -2.216 -1.759; N 0.035 -1.097 -1.706; C -0.295 -0.533 -2.991; H 2.394 -1.436 -3.186; H 2.993 -2.777 -2.211; H 2.828 -1.168 -1.496; H 0.536 -2.969 -2.444; H 0.978 -2.686 -0.770; H -0.652 -1.324 -3.664; H 0.543 -0.029 -3.492; H -1.098 0.198 -2.884"}}, {"species": "MeN=CHMe", "name": "N-methylethanimine", "formula": "C3H7N", "smiles": "CC=NC", "spin": "singlet"}], "run_times": ["search over shapes, conformers and spins, with the learned potential OrbMol-v2, 3 runs (11 to 37 atoms): 27 to 839 s each on 4 vCPUs (AMD EPYC, Intel Xeon).", "PBE0-D3(BJ) relaxations and vibrations, in the DFT code, 2 runs (26 to 37 atoms): 378 to 601 s each on 16 vCPUs (AMD EPYC).", "single points in four functionals, with PBE0's charges and bond orders, in the DFT code, 3 runs (26 to 37 atoms): 135 to 335 s each on 16 vCPUs (AMD EPYC).", "PBE0-D3(BJ) relaxations and vibrations, in the DFT code (11 atoms): 15 s on 4 vCPUs (AMD EPYC).", "single points in four functionals, with PBE0's charges and bond orders, in the DFT code (11 atoms): 34 s on 4 vCPUs (AMD EPYC).", "PBE0 single points without and with spin–orbit coupling, in the DFT code, 2 runs (37 atoms): 26 to 29 s each on 16 vCPUs (AMD EPYC).", "CCSD(T) in a triple-zeta basis, and MP2 in a quadruple-zeta one, in the DFT code, 3 runs (26 to 37 atoms): 26 to 80 s each on one H200.", "PBE0 single points without and with spin–orbit coupling, in the DFT code (26 atoms): 24 s on 8 vCPUs (AMD EPYC).", "PBE0 single points without and with spin–orbit coupling, in the DFT code (11 atoms): 4 s on 4 vCPUs (AMD EPYC).", "CCSD(T) in a triple-zeta basis, and MP2 in a quadruple-zeta one, in the DFT code (11 atoms): 12 s on 8 vCPUs (AMD EPYC).", "search for the saddle point, with the learned potential OrbMol-v2 (37 atoms): 2,251 s on 4 vCPUs (AMD EPYC).", "PBE0-D3(BJ) saddle search and vibrations, in the DFT code (37 atoms): 516 s on 16 vCPUs (AMD EPYC)."]}